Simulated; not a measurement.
{"formula": "CdSe", "space_group": "P6_3mc", "property": "point defect", "of": {"defect": "Gd on Cd's site"}, "method": {"name": "HSE06 supercell at one k-point, with the atoms relaxed from where r²SCAN+rVV10 left them after a search in PBEsol, and corrected for its size, with r²SCAN+rVV10's changes of energy in a larger supercell of 96 atoms, with the 4f electrons of Gd held in the core, as many as Gd³⁺ has", "program": "VASP 6.6.1, with our DFT code for the band gap and the permittivities, and pydefect 0.10.1 for the correction", "known_error": "This sort of defect wasn't checked systematically, but donors' levels deeper than 0.1 eV were 0.3 eV from measured ones on average, and anion vacancies' 0.5 eV; any level at which the 4f shell of Gd gains or loses an electron is missing, and so is any charge that needs one; those tests had no larger supercell and no relaxation in the hybrid."}, "notes": ["Charges from +1 to −1 were calculated, in a supercell of 48 atoms whose images lie 11.1 Å apart. There, at one mean-value k-point, away from Γ, VASP relaxed nine defect structures with PBEsol, and then, with r²SCAN+rVV10, the best at each charge that the defect held. A relaxation stops, often at its first step in the second functional, once it is predicted to gain under 4 meV more in the first or 8 meV in the second, and that gain is counted. One that runs out of steps may have up to 50 meV left. The size correction (after Kumagai and Oba) uses a static permittivity of 9.4 to 9.9 by axis.", "The 4f electrons of Gd are held in the core, so any band edge, level or trapping that they would bring is left out.", "A DX centre isn't ruled out, since the search has missed that deep state of charge −1 in other such donors. Only the nearest neighbours are listed, so longer bonds may be left out.", "A shallow level's depth isn't the hybrid's own, since the model takes its mass and permittivity from the study in r²SCAN."], "caution": "Some of these results are doubtful; see the notes after them.", "values": {"host_band_gap_eV": 1.58, "stable_charges": [1, 0], "transition_levels": [{"charges": "+1/0", "above_valence_band_eV": 1.57, "below_conduction_band_eV": 0.02, "kind": "shallow donor"}]}, "structure": {"cell": {"a": 4.317, "c": 7.042}, "sites": [["Cd", "2b", "1/3", "2/3", 0], ["Se", "2b", "1/3", "2/3", 0.3757]], "relaxed_in": "r²SCAN+rVV10", "starting_structure": "a measured one from the Crystallography Open Database"}, "ground_state": {"method": "r²SCAN+rVV10", "program": "our DFT code", "energy_above_hull_meV_per_atom": 0, "magnetic_order": "none"}, "notes_on_the_results": {"notes": ["VASP then relaxed the perfect cell and two of the defect's structures in HSE06, on the same lattice but without dispersion forces. The perfect cell's atoms hardly moved. The valence-band top is the perfect cell's highest level, moved by r²SCAN's step from its k-point to the true top, and the gap of 1.6 eV is HSE06's by our DFT code.", "With r²SCAN+rVV10, VASP also relaxed the states that are stable or nearly so in a larger supercell, of 96 atoms whose images lie 14.1 Å apart, and corrected them likewise. That changed their energies by 0.00 eV at +1. HSE06 wasn't run in that cell, and its energies at those charges are given the same changes.", "As the Fermi level rises through the gap, the defect's charge goes from +1 to 0. (+1/0) is shallow: no deeper state of its electron was found, and a hydrogen-like model with a calculated band mass of 0.11 free-electron masses binds it by roughly 0.017 eV. No negative state was found to be stable in the gap.", "Counting from the valence-band top, the study from r²SCAN+rVV10's energies, in the same gap, has (+1/0) shallow, about 0.017 eV from the conduction-band bottom by a hydrogen-like model.", "At a charge of +1, it has 4 Se at 2.72 Å, where Cd had 4 Se at 2.64 Å.", "In HSE06 some of the charge is in a band at a charge of 0, so that state is left out.", "The defect's own relaxation in HSE06 gained 0.00 eV at +1.", "These further numbers aren't settled. A state at a charge of 0 isn't counted, since some of the charge is in a band. If it is counted, then by HSE06's own states, at +1 and 0, (+1/0) lies 0.85 eV inside the conduction band. The energy of so spread an electron depends on the cell. At its one k-point, the perfect crystal's lowest empty level lies 1.11 eV above the conduction-band bottom, and the electron gains up to 0.10 eV by exchange with itself.", "The remaining notes are on the crystal's structure and ground state.", "At its size, the gap in r²SCAN+rVV10 is typically 20 to 40% too narrow, by our tests, and can be under half the real one."]}, "run_times": {"this_property": ["Our DFT code, r²SCAN single point, 2 runs (4 atoms): 6 s (108 k-points) and 7 s (486 k-points) on 4 vCPUs (AMD EPYC).", "Our DFT code, r²SCAN single point with band energies, 3 runs (4 atoms): from 5 s (108 k-points, bands at 3 k-points) to 8 s (108 k-points, bands at 64 k-points) on 4 vCPUs (AMD EPYC), summing to 20 s.", "Our DFT code, HSE06 single point (4 atoms, 196 k-points): 13 s on 16 vCPUs (AMD EPYC).", "Our DFT code, r²SCAN DFPT Γ-point phonons, permittivity and Born charges with their ground state (4 atoms, 245 k-points, 700-point k-mesh for the density and further k-points of its own for the field's response): 83 s on 4 vCPUs (AMD EPYC).", "pydefect, finite-size charge corrections, 10 runs: 2 to 3 s each on 4 vCPUs (AMD EPYC), summing to 28 s.", "Its runs, timed or not, include those on the perfect crystal, and the semilocal search for the defect's structures."]}}